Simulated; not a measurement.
{"series": "Loss of OH from MO2(OH)2 as a radical, in the gas", "what_changes": "the central atom, M", "about": "These values are gathered from the members' own records, and the series may have further members that aren't given here. A pair of members is compared in the methods that have both. The methods disagree on it if two put it in opposite orders, each by more than any stated margin, and it's otherwise too close to tell if one is within that margin. Signs are counted likewise. A percentage is null where the mean size is within the margin. Agreement between methods doesn't show that they're right.", "quantities": [{"quantity": "the reaction's enthalpy at 298 K, in kJ/mol", "methods_and_checks": ["Single points, in Gaussian bases, on PBE0-D3(BJ) structures, with shared vibrational and spin–orbit terms. CCSD(T) is in a triple-zeta basis, with MP2's correction to quadruple zeta. A member may never have been made. The check that follows covers only the members that are marked as within it. On 30 measured transition metals' bond enthalpies (nearly all to F, Cl or methyl, and none of them to Zr or Hf), ωB97M-V is off by a mean of 18 kJ/mol (4.8%), and passes the marks that were set beforehand."], "members": [{"member": "CrO2(OH)2", "note": "ωB97M-V's reaction energy is 28 kJ/mol below CCSD(T)'s 353 (both electronic), so the main value is unsure. CCSD(T) is unsure for CrO2(OH), whose T1 diagnostic is 0.044.", "ωB97M-V": 312.0, "PBE0-D3(BJ)": 321.5, "r²SCAN-D4": 370.5, "ωB97M(2)": 380.6, "CCSD(T)": 340.4}, {"member": "MoO2(OH)2", "ωB97M-V": 443.7, "PBE0-D3(BJ)": 444.3, "r²SCAN-D4": 458.0, "ωB97M(2)": 451.9, "CCSD(T)": 445.4}, {"member": "WO2(OH)2", "ωB97M-V": 487.0, "PBE0-D3(BJ)": 484.6, "r²SCAN-D4": 493.3, "ωB97M(2)": 493.0, "CCSD(T)": 489.2}], "agreement": {"margin": 4.0, "all methods": {"on_each_member's_sign": {"agree": 3, "disagree": 0}, "on_each_pair's_order": {"agree": 3, "disagree": 0}}, "PBE0-D3(BJ) against ωB97M-V": {"on_each_member's_sign": {"agree": 3, "disagree": 0}, "on_each_pair's_order": {"agree": 3, "disagree": 0}, "mean_difference": 2.57, "mean_absolute_difference_as_percent_of_the_mean_size": 1.0, "mean_absolute_difference_in_changes_between_members_as_percent_of_their_mean_size": 6.8}, "r²SCAN-D4 against ωB97M-V": {"on_each_member's_sign": {"agree": 3, "disagree": 0}, "on_each_pair's_order": {"agree": 3, "disagree": 0}, "mean_difference": 26.4, "mean_absolute_difference_as_percent_of_the_mean_size": 6.4, "mean_absolute_difference_in_changes_between_members_as_percent_of_their_mean_size": 29.8}, "ωB97M(2) against ωB97M-V": {"on_each_member's_sign": {"agree": 3, "disagree": 0}, "on_each_pair's_order": {"agree": 3, "disagree": 0}, "mean_difference": 27.6, "mean_absolute_difference_as_percent_of_the_mean_size": 6.7, "mean_absolute_difference_in_changes_between_members_as_percent_of_their_mean_size": 35.8}, "CCSD(T) against ωB97M-V": {"on_each_member's_sign": {"agree": 3, "disagree": 0}, "on_each_pair's_order": {"agree": 3, "disagree": 0}, "mean_difference": 10.8, "mean_absolute_difference_as_percent_of_the_mean_size": 2.6, "mean_absolute_difference_in_changes_between_members_as_percent_of_their_mean_size": 15.3}}}, {"quantity": "the length of the bond that breaks, in Å", "methods_and_checks": ["Relaxed in PBE0-D3(BJ), in the DFT code. On 33 measured gas-phase bond lengths, PBE0-D3(BJ) is off by a mean of 0.009 Å (0.5%), and passes the marks that were set beforehand."], "members": [{"member": "CrO2(OH)2", "PBE0-D3(BJ)": 1.742}, {"member": "MoO2(OH)2", "PBE0-D3(BJ)": 1.874}, {"member": "WO2(OH)2", "PBE0-D3(BJ)": 1.875}]}]}